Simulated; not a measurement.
{"formula": "MgGa2Te4", "space_group": "I-42m", "property": "piezoelectric response", "method": {"name": "r²SCAN+rVV10, from the Berry phases and stresses of strained cells, the Born charges and the vibrations at Γ, at 0 K, with the response to a field in r²SCAN", "program": "dft", "known_error": "In our tests of r²SCAN on three crystals like wurtzite, d₃₃ was 2 to 20% from the measured one, and a soft crystal's coefficients, or those whose electrons' and atoms' parts largely cancel, can be much further off."}, "notes": ["The coefficients are the independent ones of one domain, in Voigt's notation, with x along a and y in the plane of a and b. e is for a held strain, and d for a free crystal. Both change sign in the inverted crystal.", "The values leave out spin–orbit coupling.", "The remaining notes are on the crystal's structure and ground state.", "Without spin–orbit coupling, a narrow gap in r²SCAN+rVV10 of a compound of Sb, Te, Hg or Tl can be too wide as well as too narrow.", "With spin–orbit coupling a gap in r²SCAN+rVV10 is usually too narrow, so it needn't be nearer the real one than the gap without."], "caution": "Some of these results are doubtful; see the notes after them.", "structure": {"cell": {"a": 5.957, "c": 12.484}, "sites": [["Mg", "2a", 0, 0, 0], ["Ga", "4d", 0, 0.5, 0.25], ["Te", "8i", 0.2255, 0.2255, 0.3773]], "relaxed_in": "r²SCAN+rVV10", "starting_structure": "a calculated one from the Alexandria database"}, "values": {"largest_longitudinal_e_C_per_m2": 0.13, "largest_longitudinal_d_pC_per_N": 2.7, "largest_shear_d_pC_per_N": 4.9, "size_of_hydrostatic_d_pC_per_N": 0.0, "largest_longitudinal_g_mV_m_per_N": 28.5, "largest_thickness_coupling_k2_percent": 0.3, "largest_shear_thickness_coupling_k2_percent": 0.6, "largest_clamped_film_e31f_C_per_m2": 0.14, "largest_harvesting_figure_GPa": 0.23, "e_C_per_m2": {"e14": -0.09, "e36": -0.14}, "d_pC_per_N": {"d14": -4.9, "d36": -4.1}, "elastic_constants_GPa": {"C11": 53.0, "C12": 38.4, "C13": 22.3, "C33": 42.4, "C44": 18.8, "C66": 34.1}}, "ground_state": {"method": "r²SCAN+rVV10", "program": "dft", "energy_above_hull_meV_per_atom": 19, "magnetic_order": "none"}, "notes_on_the_results": {"notes": ["The longitudinal e is largest in size along (x, y, z) = (0.58, 0.58, 0.58), at −0.13 C/m². Of that, +0.53 comes from the electrons with the atoms held, and −0.66 from the atoms' shifts, to which the vibration at 180 cm⁻¹ (63% Ga and 37% Te, by kinetic energy) gives −0.33.", "A plate's most nearly longitudinal thickness vibration has a coupling k² of up to 0.3%, with the plate's normal along (x, y, z) = (0.52, 0.52, 0.68). Along it, the static permittivity with the cell held is 10.5, and the stiffness against stretching is 62 GPa. A shear thickness vibration's k² is up to 0.6%, with the normal along (x, y, z) = (0.64, 0.00, 0.77). Its motion is along (x, y, z) = (0.00, 1.00, 0.00), with an e of 0.12 C/m² in size and a stiffness at zero field of 25.2 GPa. The static permittivity along that normal is 10.3.", "In a film that its substrate holds in the plane, the transverse coefficient e₃₁,f, which is the charge on its faces for a stretch in the plane, is up to 0.14 C/m² in size, with the film's normal along c. With that normal, e₃₁,f is −0.14 C/m² for a stretch along (x, y, z) = (0.71, 0.71, 0.00), against +0.14 for one across that. Of the −0.14, +0.37 comes from the electrons with the atoms held, and −0.51 from the atoms' shifts, to which the vibration at 222 cm⁻¹ (56% Ga, 26% Te and 18% Mg, by kinetic energy) gives −0.46. The harvesting figure e₃₁,f²/ε is up to 0.23 GPa, with the normal along c, where the film's relative permittivity is 9.9.", "In size, the largest longitudinal d is 2.7 pC/N, along (x, y, z) = (0.58, 0.58, 0.58). The largest voltage coefficient g of a plate with electrodes on its faces, which is d over the free crystal's permittivity, both along its normal, is 28.5 mV m/N, along (x, y, z) = (0.57, 0.57, 0.59). The largest shear coefficient of any cut is 4.9 pC/N in size, with the field along a, and the shear in the plane normal to the field. The crystal isn't polar, so an equal pressure on all sides gives no polarisation.", "The electrons' and the atoms' parts largely cancel, so e and the figures that follow from it are rough.", "The remaining notes are on the crystal's structure and ground state.", "The crystal lies 19 meV per atom above another structure of this formula, one built by analogy with a form of ZnGa₂Te₄, in space group I-4."]}, "run_times": {"this_property": ["r²SCAN+rVV10 finite-difference Γ-point phonons with their ground state (7 atoms, 147 k-points): 91 s on 16 vCPUs (Intel Xeon).", "r²SCAN DFPT permittivity and Born charges with their ground state (7 atoms, 147 k-points, 8×8×8 k-mesh for the density and further k-points of its own for the field's response): 1.8 min on 16 vCPUs (Intel Xeon).", "r²SCAN+rVV10 single point with Berry-phase polarisation (7 atoms, 8×8×8 k-mesh): 30 s on 4 vCPUs (Intel Xeon).", "r²SCAN+rVV10 single point with Berry-phase polarisation, 4 runs (7 atoms, 8×8×8 k-mesh): 17 to 34 s each on 16 vCPUs (Intel Xeon), summing to 93 s.", "Together these used 80 vCPU-minutes."]}}